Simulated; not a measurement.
{"formula": "C16H16ClN3O4", "space_group": "P-1", "property": "effective masses", "method": {"name": "r²SCAN+rVV10 without spin–orbit coupling or phonons, as the bare bands' conductivity masses, averaged over each edge's carriers at 300 K", "program": "The DFT code and BoltzTraP2 26.3.1"}, "notes": ["A carrier's mass is the harmonic mean over directions.", "The distance to the next band is the least at one k-point, among the states within 0.1 eV of the edge.", "A density-of-states mass gives the effective density of states at 300 K, and can lie under the conductivity mass where a band isn't parabolic.", "Values are capped at 50 mₑ. A heavier mass is only rough, and the interpolation's noise can make it far too light.", "Coordinates of k are in the reciprocal axes of the conventional cell.", "The remaining notes are on the crystal's structure and ground state.", "In a crystal of molecules, the gap in r²SCAN+rVV10 was typically 35 to 45% narrower than by G₀W₀ in our tests."], "caution": "Some of these results are doubtful; see the notes after them.", "structure": {"cell": {"a": 8.866, "b": 10.189, "c": 11.12, "alpha": 123.15, "beta": 91.94, "gamma": 109.24}, "sites": [["C", "2i", 0.0611, 0.1682, 0.2475], ["C", "2i", 0.0513, 0.2994, 0.2443], ["C", "2i", 0.1245, 0.7355, 0.14], ["C", "2i", 0.1673, 0.2086, 0.3693], ["C", "2i", 0.1504, 0.4713, 0.3616], ["C", "2i", 0.1474, 0.6103, 0.3479], ["C", "2i", 0.1438, 0.2771, 0.8586], ["C", "2i", 0.2062, 0.7813, 0.5029], ["C", "2i", 0.2616, 0.3793, 0.4879], ["C", "2i", 0.256, 0.5132, 0.4852], ["C", "2i", 0.2465, 0.6783, 0.1653], ["C", "2i", 0.3526, 0.1532, 0.06], ["C", "2i", 0.3615, 0.6965, 0.6156], ["C", "2i", 0.375, 0.8305, 0.588], ["C", "2i", 0.3857, 0.6779, 0.1132], ["C", "2i", 0.4315, 0.7119, 0.0032], ["H", "2i", 0.0306, 0.7303, 0.8504], ["H", "2i", 0.0104, 0.9657, 0.845], ["H", "2i", 0.0226, 0.5746, 0.2917], ["H", "2i", 0.113, 0.7659, 0.5613], ["H", "2i", 0.0963, 0.1406, 0.767], ["H", "2i", 0.1769, 0.1061, 0.3704], ["H", "2i", 0.1669, 0.2958, 0.965], ["H", "2i", 0.2228, 0.0643, 0.0082], ["H", "2i", 0.2552, 0.3492, 0.8466], ["H", "2i", 0.3095, 0.7232, 0.7105], ["H", "2i", 0.3438, 0.4108, 0.5834], ["H", "2i", 0.3678, 0.2725, 0.1649], ["H", "2i", 0.4234, 0.0938, 0.079], ["H", "2i", 0.4164, 0.9576, 0.6939], ["H", "2i", 0.465, 0.8383, 0.5247], ["H", "2i", 0.4852, 0.7079, 0.6482], ["O", "2i", 0.024, 0.3423, 0.852], ["O", "2i", 0.1592, 0.8412, 0.1141], ["O", "2i", 0.3334, 0.6574, 0.8915], ["O", "2i", 0.4067, 0.1889, 0.9561], ["N", "2i", 0.2536, 0.6231, 0.2514], ["N", "2i", 0.39, 0.5918, 0.2523], ["N", "2i", 0.4692, 0.6243, 0.1687], ["Cl", "2i", 0.2056, 0.9529, 0.4936]], "relaxed_in": "r²SCAN+rVV10", "starting_structure": "a measured one from the Crystallography Open Database"}, "values": {"electron_mass_mₑ": 49, "electron_masses_by_direction_mₑ": {"at 22° from [111]": 26, "at 12° from [1−10]": "over 50", "at 18° from [10−1]": "over 50"}, "electron_density_of_states_mass_mₑ": 11, "effective_density_of_conduction_states_at_300_K_per_cm3": 9.4e+20, "conduction_bottom_at": "zone-boundary point k = (0.5, −0.5, 0)", "distance_to_the_next_conduction_band_eV": 0.08, "hole_mass_mₑ": 32, "hole_masses_by_direction_mₑ": {"at 23° from [10−1]": 18, "at 12° from [1−10]": 47, "at 22° from the normal to the bc plane": "over 50"}, "hole_density_of_states_mass_mₑ": 12, "effective_density_of_valence_states_at_300_K_per_cm3": 1.1e+21, "valence_top_at": "near k = (0.13, −0.25, 0.33)", "distance_to_the_next_valence_band_eV": 0.16}, "ground_state": {"method": "r²SCAN+rVV10", "program": "dft", "energy_above_hull_meV_per_atom": 282, "magnetic_order": "none"}, "notes_on_the_results": {"notes": ["Electrons, whose edge lies at the zone-boundary point k = (0.5, −0.5, 0): 26.2 mₑ at 22° from [111], 65 at 12° from [1−10] and 120 at 18° from [10−1], with a harmonic mean of 48.6. Their density-of-states mass, with all bands and valleys, is 11.2 mₑ. At the edge's own wavevector, the next band lies 0.16 eV higher. Among the states within 0.1 eV of the edge, that vertical distance falls to about 0.08 eV.", "Holes, whose edge lies at a point near k = (0.13, −0.25, 0.33): 17.8 mₑ at 23° from [10−1], 47.4 at 12° from [1−10] and 57 at 22° from the normal to the bc plane, with a harmonic mean of 31.7. Their density-of-states mass, with all bands and valleys, is 12.2 mₑ. At the edge's own wavevector, the next band lies 0.23 eV lower. Among the states within 0.1 eV of the edge, that vertical distance falls to about 0.16 eV.", "HSE06 puts the valence top at Γ, so the holes' masses may differ from these.", "The remaining notes are on the crystal's structure and ground state.", "The crystal's relaxation moved far from the starting structure.", "Its volume ends 8% smaller than in the measured structure from which it began. The calculation leaves out thermal and zero-point expansion."], "on_the_method": {"known_error": "We have no test on crystals of molecules or on bands as narrow as its electrons' and holes', whose masses depend strongly on the functional, and whose real carriers often hop as small polarons."}}, "run_times": {"this_property": ["r²SCAN+rVV10 single point with band energies, 5 runs (80 atoms, 12 k-points): from 6 s (bands at 1 k-point) to 2.5 min (bands at 320 k-points) on 16 vCPUs, summing to 6.0 min.", "BoltzTraP2, band interpolation and Boltzmann transport (80 atoms, 6 bands, 56 irreducible k-points): 2 s on 4 vCPUs (Intel Xeon).", "Together these used 96 vCPU-minutes."]}}